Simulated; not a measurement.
{"material": "amorphous Ge₂Y₂O₇ on 4H-SiC", "family": "amorphous insulators on GaN and silicon carbide", "design": {"channel": "4H-SiC", "host": "Y", "guest": "Ge", "share": 0.5, "nitrogen": 0}, "what": "one periodic stack of amorphous Ge₂Y₂O₇ and 4H-SiC(0001), with two interfaces", "formula": "Y18C120Ge18H24O75Si120", "method": "Quenched from the melt with the learned potential PET-MAD, and partly relaxed in r²SCAN with the channel's inner planes held. The barriers use this stack's line-up, HSE06 edges for the channel, and dielectric-dependent PBE0 edges for the vibrating glass. The channel is two mirrored halves, whose backs are capped with hydrogen and face each other across a gap.", "check_against_measurements": {"summary": "Barriers for holes were compared with 18 photoemission values from three groups, mostly of simple oxides on GaN. A change of insulator within one group's values was 0.63 eV off, against 1.03 eV for predicting no change, but among the metal oxides alone it was hardly better than predicting no change. Barriers for electrons failed the same check (1.6 eV off, no better than no change), and oxynitrides, the interface's own dipole and the other properties are unchecked.", "properties": {"barrier for holes": {"bar": "missed, with an error in a change of 0.63 eV, where 0.5 was allowed and predicting no change gives 1.03", "least_change_taken_as_resolved": "0.65 eV"}}, "failed": {"barrier for electrons": "an error in a change of 1.63 eV, against a bar of 0.50 and 1.60 for predicting no change"}}, "known_limit": "Against 12 measured cases on GaN and SiC, ten of this method's conduction edges were within about 0.8 eV, as often high as low. MgO's was about 3 eV too low, and that of an oxide of Al and Ti 1.5 eV too high. So a change in the barrier for electrons between insulators was no better than predicting none.", "caveats": ["By our own rule, a cell is partly crystallised if its cations' strongest Bragg peak is over half a perfect crystal's. Glassy ones have 0.15 to 0.4 of it, and some lie between.", "The hybrid's gaps of these glasses can miss those of real films by about 2 eV either way. Silica's is 9.9 eV against a measured 8.9 (Afanas'ev and Stesmans, 2000), and MgO's barriers on GaN are 2.3 eV for holes and 0.1 for electrons, against a measured 1.2 and 2.8 (Supardan and colleagues, 2019)."], "quench_ps": 13.8, "partly_crystallised": false, "strongest_bragg_peak_of_the_cations": 0.367, "barriers_ev": {"electrons": -0.39, "holes": 3.285}, "r2scan_gap_at_one_k_point_ev": 1.998, "largest_force_left_ev_angstrom": 0.062, "structure_from_learned_potential": {"lattice_angstrom": [[9.228, 5.328, 0.0], [-9.228, 5.328, 0.0], [0.0, 0.0, 46.329]], "sites_fractional": [["Si", 0.0031, 0.4997, 0.5918], ["Si", 0.1648, 0.8322, 0.5917], ["Si", 0.0007, 1.0, 0.5902], ["Si", 0.164, 0.3315, 0.5909], ["Si", 0.3331, 0.6683, 0.5924], ["Si", 0.328, 0.1643, 0.5911], ["Si", 0.5007, 0.5003, 0.5918], ["Si", 0.6683, 0.8307, 0.5929], ["Si", 0.5022, 0.0065, 0.592], ["Si", 0.6651, 0.3315, 0.5925], ["Si", 0.8321, 0.6648, 0.5922], ["Si", 0.8324, 0.165, 0.5936], ["C", 0.168, 0.6676, 0.5779], ["C", 0.3316, 0.9999, 0.578], ["C", 0.1653, 0.1669, 0.577], ["C", 0.3328, 0.5001, 0.5789], ["C", 0.5021, 0.8352, 0.5794], ["C", 0.4978, 0.3317, 0.5787], ["C", 0.6666, 0.6654, 0.5781], ["C", 0.8321, 0.9984, 0.5786], ["C", 0.6692, 0.1688, 0.5782], ["C", 0.8331, 0.4993, 0.5788], ["C", 0.9978, 0.831, 0.5781], ["C", 0.9985, 0.3308, 0.5782], ["Si", 0.1671, 0.667, 0.5374], ["Si", 0.3331, 0.9999, 0.5373], ["Si", 0.1664, 0.1668, 0.5367], ["Si", 0.3331, 0.5002, 0.5375], ["Si", 0.5006, 0.8338, 0.538], ["Si", 0.4997, 0.3329, 0.5375], ["Si", 0.6668, 0.6666, 0.5373], ["Si", 0.8325, 0.9997, 0.5376], ["Si", 0.6675, 0.1673, 0.5376], ["Si", 0.8332, 0.4998, 0.5377], ["Si", 0.9993, 0.8324, 0.5373], ["Si", 0.9992, 0.3325, 0.5375], ["C", 0.1667, 0.5, 0.5237], ["C", 0.3333, 0.8333, 0.5237], ["C", 0.1667, 1.0, 0.5237], ["C", 0.3333, 0.3333, 0.5237], ["C", 0.5, 0.6667, 0.5237], ["C", 0.5, 0.1667, 0.5237], ["C", 0.6667, 0.5, 0.5237], ["C", 0.8333, 0.8333, 0.5237], ["C", 0.6667, 1.0, 0.5237], ["C", 0.8333, 0.3333, 0.5237], ["C", 0.0, 0.6667, 0.5237], ["C", 0.0, 0.1667, 0.5237], ["Si", 0.1667, 0.5, 0.4828], ["Si", 0.3333, 0.8333, 0.4828], ["Si", 0.1667, 1.0, 0.4828], ["Si", 0.3333, 0.3333, 0.4828], ["Si", 0.5, 0.6667, 0.4828], ["Si", 0.5, 0.1667, 0.4828], ["Si", 0.6667, 0.5, 0.4828], ["Si", 0.8333, 0.8333, 0.4828], ["Si", 0.6667, 1.0, 0.4828], ["Si", 0.8333, 0.3333, 0.4828], ["Si", 0.0, 0.6667, 0.4828], ["Si", 0.0, 0.1667, 0.4828], ["C", 0.1667, 0.6667, 0.4692], ["C", 0.3333, 0.0, 0.4692], ["C", 0.1667, 0.1667, 0.4692], ["C", 0.3333, 0.5, 0.4692], ["C", 0.5, 0.8333, 0.4692], ["C", 0.5, 0.3333, 0.4692], ["C", 0.6667, 0.6667, 0.4692], ["C", 0.8333, 0.0, 0.4692], ["C", 0.6667, 0.1667, 0.4692], ["C", 0.8333, 0.5, 0.4692], ["C", 0.0, 0.8333, 0.4692], ["C", 0.0, 0.3333, 0.4692], ["Si", 0.1667, 0.6667, 0.4285], ["Si", 0.3333, 0.0, 0.4285], ["Si", 0.1667, 0.1667, 0.4285], ["Si", 0.3333, 0.5, 0.4285], ["Si", 0.5, 0.8333, 0.4285], ["Si", 0.5, 0.3333, 0.4285], ["Si", 0.6667, 0.6667, 0.4285], ["Si", 0.8333, 0.0, 0.4285], ["Si", 0.6667, 0.1667, 0.4285], ["Si", 0.8333, 0.5, 0.4285], ["Si", 0.0, 0.8333, 0.4285], ["Si", 0.0, 0.3333, 0.4285], ["C", 1.0, 0.5, 0.415], ["C", 0.1667, 0.8333, 0.415], ["C", 0.0, 0.0, 0.415], ["C", 0.1667, 0.3333, 0.415], ["C", 0.3333, 0.6667, 0.415], ["C", 0.3333, 0.1667, 0.415], ["C", 0.5, 0.5, 0.415], ["C", 0.6667, 0.8333, 0.415], ["C", 0.5, 1.0, 0.415], ["C", 0.6667, 0.3333, 0.415], ["C", 0.8333, 0.6667, 0.415], ["C", 0.8333, 0.1667, 0.415], ["Si", 1.0, 0.5, 0.3741], ["Si", 0.1667, 0.8333, 0.3741], ["Si", 0.0, 0.0, 0.3741], ["Si", 0.1667, 0.3333, 0.3741], ["Si", 0.3333, 0.6667, 0.3741], ["Si", 0.3333, 0.1667, 0.3741], ["Si", 0.5, 0.5, 0.3741], ["Si", 0.6667, 0.8333, 0.3741], ["Si", 0.5, 1.0, 0.3741], ["Si", 0.6667, 0.3333, 0.3741], ["Si", 0.8333, 0.6667, 0.3741], ["Si", 0.8333, 0.1667, 0.3741], ["C", 0.1667, 0.6667, 0.3605], ["C", 0.3333, 0.0, 0.3605], ["C", 0.1667, 0.1667, 0.3605], ["C", 0.3333, 0.5, 0.3605], ["C", 0.5, 0.8333, 0.3605], ["C", 0.5, 0.3333, 0.3605], ["C", 0.6667, 0.6667, 0.3605], ["C", 0.8333, 0.0, 0.3605], ["C", 0.6667, 0.1667, 0.3605], ["C", 0.8333, 0.5, 0.3605], ["C", 0.0, 0.8333, 0.3605], ["C", 0.0, 0.3333, 0.3605], ["H", 0.1667, 0.6667, 0.3374], ["H", 0.3333, 0.0, 0.3374], ["H", 0.1667, 0.1667, 0.3374], ["H", 0.3333, 0.5, 0.3374], ["H", 0.5, 0.8333, 0.3374], ["H", 0.5, 0.3333, 0.3374], ["H", 0.6667, 0.6667, 0.3374], ["H", 0.8333, 0.0, 0.3374], ["H", 0.6667, 0.1667, 0.3374], ["H", 0.8333, 0.5, 0.3374], ["H", 0.0, 0.8333, 0.3374], ["H", 0.0, 0.3333, 0.3374], ["Si", 0.9974, 0.4993, 0.999], ["Si", 0.1696, 0.8359, 0.9988], ["Si", 0.9996, 0.0006, 0.9975], ["Si", 0.1672, 0.3347, 0.0002], ["Si", 0.3321, 0.6687, 0.0005], ["Si", 0.3299, 0.1663, 0.9996], ["Si", 0.5003, 0.5026, 0.9993], ["Si", 0.6634, 0.8307, 0.0013], ["Si", 0.499, 0.0017, 0.9991], ["Si", 0.6708, 0.3355, 0.9996], ["Si", 0.8354, 0.6683, 0.9995], ["Si", 0.8346, 0.1706, 0.0007], ["C", 0.1646, 0.6655, 0.0127], ["C", 0.3341, 0.0017, 0.0136], ["C", 0.1641, 0.1669, 0.0133], ["C", 0.3347, 0.5024, 0.0134], ["C", 0.4984, 0.8348, 0.0138], ["C", 0.5015, 0.3357, 0.0121], ["C", 0.6679, 0.6663, 0.0135], ["C", 0.8321, 0.0004, 0.0125], ["C", 0.6663, 0.1676, 0.0136], ["C", 0.8342, 0.5021, 0.0134], ["C", 0.0008, 0.8347, 0.0125], ["C", 0.0008, 0.3357, 0.0136], ["Si", 0.166, 0.6663, 0.0539], ["Si", 0.3334, 0.0002, 0.054], ["Si", 0.1658, 0.1661, 0.0539], ["Si", 0.3337, 0.5004, 0.0543], ["Si", 0.4995, 0.8339, 0.0544], ["Si", 0.5004, 0.3339, 0.0537], ["Si", 0.6669, 0.6662, 0.0543], ["Si", 0.8335, 0.0002, 0.0539], ["Si", 0.6662, 0.1666, 0.0542], ["Si", 0.8336, 0.5005, 0.0542], ["Si", 0.0004, 0.8339, 0.0536], ["Si", 0.0002, 0.334, 0.0543], ["C", 0.1667, 0.5, 0.0678], ["C", 0.3333, 0.8333, 0.0678], ["C", 0.1667, 1.0, 0.0678], ["C", 0.3333, 0.3333, 0.0678], ["C", 0.5, 0.6667, 0.0678], ["C", 0.5, 0.1667, 0.0678], ["C", 0.6667, 0.5, 0.0678], ["C", 0.8333, 0.8333, 0.0678], ["C", 0.6667, 1.0, 0.0678], ["C", 0.8333, 0.3333, 0.0678], ["C", 0.0, 0.6667, 0.0678], ["C", 0.0, 0.1667, 0.0678], ["Si", 0.1667, 0.5, 0.1087], ["Si", 0.3333, 0.8333, 0.1087], ["Si", 0.1667, 1.0, 0.1087], ["Si", 0.3333, 0.3333, 0.1087], ["Si", 0.5, 0.6667, 0.1087], ["Si", 0.5, 0.1667, 0.1087], ["Si", 0.6667, 0.5, 0.1087], ["Si", 0.8333, 0.8333, 0.1087], ["Si", 0.6667, 1.0, 0.1087], ["Si", 0.8333, 0.3333, 0.1087], ["Si", 0.0, 0.6667, 0.1087], ["Si", 0.0, 0.1667, 0.1087], ["C", 0.1667, 0.6667, 0.1223], ["C", 0.3333, 0.0, 0.1223], ["C", 0.1667, 0.1667, 0.1223], ["C", 0.3333, 0.5, 0.1223], ["C", 0.5, 0.8333, 0.1223], ["C", 0.5, 0.3333, 0.1223], ["C", 0.6667, 0.6667, 0.1223], ["C", 0.8333, 0.0, 0.1223], ["C", 0.6667, 0.1667, 0.1223], ["C", 0.8333, 0.5, 0.1223], ["C", 0.0, 0.8333, 0.1223], ["C", 0.0, 0.3333, 0.1223], ["Si", 0.1667, 0.6667, 0.1631], ["Si", 0.3333, 0.0, 0.1631], ["Si", 0.1667, 0.1667, 0.1631], ["Si", 0.3333, 0.5, 0.1631], ["Si", 0.5, 0.8333, 0.1631], ["Si", 0.5, 0.3333, 0.1631], ["Si", 0.6667, 0.6667, 0.1631], ["Si", 0.8333, 0.0, 0.1631], ["Si", 0.6667, 0.1667, 0.1631], ["Si", 0.8333, 0.5, 0.1631], ["Si", 0.0, 0.8333, 0.1631], ["Si", 0.0, 0.3333, 0.1631], ["C", 1.0, 0.5, 0.1765], ["C", 0.1667, 0.8333, 0.1765], ["C", 0.0, 0.0, 0.1765], ["C", 0.1667, 0.3333, 0.1765], ["C", 0.3333, 0.6667, 0.1765], ["C", 0.3333, 0.1667, 0.1765], ["C", 0.5, 0.5, 0.1765], ["C", 0.6667, 0.8333, 0.1765], ["C", 0.5, 1.0, 0.1765], ["C", 0.6667, 0.3333, 0.1765], ["C", 0.8333, 0.6667, 0.1765], ["C", 0.8333, 0.1667, 0.1765], ["Si", 1.0, 0.5, 0.2174], ["Si", 0.1667, 0.8333, 0.2174], ["Si", 0.0, 0.0, 0.2174], ["Si", 0.1667, 0.3333, 0.2174], ["Si", 0.3333, 0.6667, 0.2174], ["Si", 0.3333, 0.1667, 0.2174], ["Si", 0.5, 0.5, 0.2174], ["Si", 0.6667, 0.8333, 0.2174], ["Si", 0.5, 1.0, 0.2174], ["Si", 0.6667, 0.3333, 0.2174], ["Si", 0.8333, 0.6667, 0.2174], ["Si", 0.8333, 0.1667, 0.2174], ["C", 0.1667, 0.6667, 0.231], ["C", 0.3333, 0.0, 0.231], ["C", 0.1667, 0.1667, 0.231], ["C", 0.3333, 0.5, 0.231], ["C", 0.5, 0.8333, 0.231], ["C", 0.5, 0.3333, 0.231], ["C", 0.6667, 0.6667, 0.231], ["C", 0.8333, 0.0, 0.231], ["C", 0.6667, 0.1667, 0.231], ["C", 0.8333, 0.5, 0.231], ["C", 0.0, 0.8333, 0.231], ["C", 0.0, 0.3333, 0.231], ["H", 0.1667, 0.6667, 0.2541], ["H", 0.3333, 0.0, 0.2541], ["H", 0.1667, 0.1667, 0.2541], ["H", 0.3333, 0.5, 0.2541], ["H", 0.5, 0.8333, 0.2541], ["H", 0.5, 0.3333, 0.2541], ["H", 0.6667, 0.6667, 0.2541], ["H", 0.8333, 0.0, 0.2541], ["H", 0.6667, 0.1667, 0.2541], ["H", 0.8333, 0.5, 0.2541], ["H", 0.0, 0.8333, 0.2541], ["H", 0.0, 0.3333, 0.2541], ["O", 0.0964, 0.9852, 0.8094], ["O", 0.4949, 0.6542, 0.8596], ["O", 0.5412, 0.3102, 0.8928], ["Ge", 0.7939, 0.1018, 0.7462], ["Y", 0.7908, 0.0023, 0.6631], ["Y", 0.3499, 0.8612, 0.654], ["O", 0.3096, 0.3052, 0.6716], ["O", 0.7086, 0.203, 0.7508], ["Ge", 0.8892, 0.5108, 0.828], ["Ge", 0.2573, 0.9709, 0.7987], ["Y", 0.8499, 0.4523, 0.6571], ["O", 0.9832, 0.2171, 0.7409], ["O", 0.7036, 0.1982, 0.9178], ["O", 0.859, 0.4593, 0.7926], ["O", 0.5097, 0.5111, 0.6275], ["O", 0.2839, 0.0989, 0.7707], ["O", 0.7371, 0.6343, 0.9025], ["O", 0.3319, 0.6706, 0.6279], ["O", 0.7394, 0.4553, 0.8517], ["Y", 0.4184, 0.7967, 0.8352], ["Ge", 0.7222, 0.8318, 0.7865], ["O", 0.8327, 0.9689, 0.909], ["O", 0.0107, 0.4965, 0.6262], ["Ge", 0.1266, 0.6781, 0.7081], ["Ge", 0.14, 0.4365, 0.8323], ["Ge", 0.1635, 0.1811, 0.6484], ["O", 0.6582, 0.3315, 0.6278], ["O", 0.3408, 0.6761, 0.9641], ["O", 0.5565, 0.9237, 0.6788], ["O", 0.8379, 0.1829, 0.965], ["O", 0.0434, 0.779, 0.9154], ["O", 0.1883, 0.216, 0.912], ["Y", 0.3351, 0.6703, 0.7662], ["Y", 0.2645, 0.7928, 0.9261], ["Ge", 0.1576, 0.3412, 0.9282], ["O", 0.8294, 0.1527, 0.6286], ["O", 0.8404, 0.4783, 0.915], ["O", 0.1169, 0.4078, 0.6916], ["Y", 0.3063, 0.5119, 0.6622], ["O", 0.1737, 0.348, 0.9655], ["Ge", 0.6983, 0.3165, 0.7226], ["O", 0.6428, 0.8121, 0.9659], ["O", 0.8247, 0.6633, 0.9635], ["O", 0.1604, 0.8333, 0.6269], ["O", 0.2587, 0.5891, 0.8117], ["O", 0.3201, 0.5162, 0.9185], ["O", 0.2143, 0.8027, 0.7843], ["Y", 0.0303, 0.8628, 0.6619], ["O", 0.0339, 0.0771, 0.6753], ["O", 0.6013, 0.9615, 0.8603], ["O", 0.9555, 0.8932, 0.8681], ["Y", 0.6704, 0.6361, 0.7138], ["O", 0.7652, 0.4987, 0.7341], ["O", 0.3877, 0.0036, 0.9056], ["O", 0.8299, 0.0226, 0.7772], ["O", 0.0889, 0.552, 0.7386], ["O", 0.1656, 0.3249, 0.6272], ["Y", 0.6898, 0.9983, 0.9356], ["O", 0.0024, 0.3458, 0.9183], ["Ge", 0.4815, 0.6575, 0.9464], ["O", 0.1049, 0.8039, 0.7295], ["O", 0.1816, 0.8329, 0.9645], ["O", 0.5429, 0.789, 0.7927], ["Y", 0.0406, 0.9951, 0.9178], ["Y", 0.3261, 0.0196, 0.727], ["Ge", 0.1104, 0.3953, 0.7279], ["O", 0.5058, 0.6941, 0.7321], ["O", 0.6798, 0.8171, 0.6289], ["O", 0.2915, 0.7064, 0.6935], ["Y", 0.484, 0.2615, 0.6631], ["Y", 0.7106, 0.8322, 0.8745], ["O", 0.3288, 0.1678, 0.9651], ["O", 0.9614, 0.7016, 0.8203], ["O", 0.6862, 0.3347, 0.964], ["O", 0.8261, 0.6646, 0.6287], ["Ge", 0.8795, 0.6522, 0.9293], ["O", 0.3099, 0.1648, 0.6271], ["O", 0.2745, 0.988, 0.6807], ["O", 0.009, 0.6526, 0.6802], ["O", 0.4296, 0.8938, 0.7383], ["O", 0.9924, 0.9968, 0.9629], ["O", 0.2175, 0.4173, 0.8642], ["O", 0.9807, 0.4905, 0.9633], ["O", 0.5132, 0.2328, 0.7128], ["Ge", 0.3405, 0.58, 0.8817], ["O", 0.0177, 0.0105, 0.6256], ["O", 0.5278, 0.6361, 0.6773], ["O", 0.0828, 0.2804, 0.8127], ["O", 0.3743, 0.0005, 0.8284], ["Ge", 0.6621, 0.6463, 0.6509], ["O", 0.998, 0.4599, 0.8463], ["Y", 0.113, 0.1842, 0.7782], ["Ge", 0.7052, 0.4642, 0.8885], ["Ge", 0.9601, 0.8577, 0.8327], ["O", 0.7265, 0.9678, 0.7199], ["O", 0.4989, 0.5172, 0.9631], ["Ge", 0.5241, 0.8466, 0.713], ["O", 0.5005, 0.0235, 0.6266], ["O", 0.2844, 0.7088, 0.8781], ["O", 0.7814, 0.7404, 0.7634], ["O", 0.7871, 0.8334, 0.8223], ["O", 0.8017, 0.7892, 0.6773], ["O", 0.6652, 0.4969, 0.6739], ["O", 0.5045, 0.0051, 0.9634], ["Ge", 0.8548, 0.3343, 0.9403], ["Y", 0.5223, 0.106, 0.8698], ["O", 0.7877, 0.2986, 0.6931], ["Y", 0.9439, 0.6517, 0.7663], ["Y", 0.4904, 0.1884, 0.9369], ["O", 0.5267, 0.7716, 0.9159], ["O", 0.2378, 0.4173, 0.7545]]}, "structure_after_r2scan": {"lattice_angstrom": [[9.228, 5.328, 0.0], [-9.228, 5.328, 0.0], [0.0, 0.0, 46.329]], "sites_fractional": [["Si", 0.0036, 0.4991, 0.5917], ["Si", 0.165, 0.8312, 0.5916], ["Si", 0.0009, 0.9997, 0.5901], ["Si", 0.1642, 0.331, 0.5908], ["Si", 0.3331, 0.6674, 0.5924], ["Si", 0.3283, 0.1632, 0.5909], ["Si", 0.5008, 0.4998, 0.5915], ["Si", 0.6684, 0.83, 0.5926], ["Si", 0.5014, 0.0054, 0.5922], ["Si", 0.6659, 0.3311, 0.5921], ["Si", 0.8324, 0.6641, 0.5918], ["Si", 0.8323, 0.1639, 0.5932], ["C", 0.168, 0.6669, 0.5779], ["C", 0.3316, 0.999, 0.578], ["C", 0.1657, 0.1665, 0.5771], ["C", 0.3329, 0.4995, 0.5789], ["C", 0.5021, 0.8347, 0.5797], ["C", 0.498, 0.3312, 0.5788], ["C", 0.6668, 0.6647, 0.5781], ["C", 0.8324, 0.9976, 0.5786], ["C", 0.6685, 0.1674, 0.5783], ["C", 0.8338, 0.4989, 0.5788], ["C", 0.9983, 0.8309, 0.5782], ["C", 0.9988, 0.3305, 0.5782], ["Si", 0.1671, 0.6669, 0.5373], ["Si", 0.333, 0.9997, 0.5373], ["Si", 0.1665, 0.1667, 0.5367], ["Si", 0.3331, 0.5, 0.5375], ["Si", 0.5006, 0.8338, 0.538], ["Si", 0.4996, 0.3327, 0.5375], ["Si", 0.6669, 0.6664, 0.5372], ["Si", 0.8326, 0.9995, 0.5375], ["Si", 0.6673, 0.1669, 0.5376], ["Si", 0.8334, 0.4997, 0.5376], ["Si", 0.9994, 0.8323, 0.5372], ["Si", 0.9993, 0.3324, 0.5374], ["C", 0.1667, 0.5, 0.5237], ["C", 0.3333, 0.8333, 0.5237], ["C", 0.1667, 1.0, 0.5237], ["C", 0.3333, 0.3333, 0.5237], ["C", 0.5, 0.6667, 0.5237], ["C", 0.5, 0.1667, 0.5237], ["C", 0.6667, 0.5, 0.5237], ["C", 0.8333, 0.8333, 0.5237], ["C", 0.6667, 1.0, 0.5237], ["C", 0.8333, 0.3333, 0.5237], ["C", 0.0, 0.6667, 0.5237], ["C", 0.0, 0.1667, 0.5237], ["Si", 0.1667, 0.5, 0.4828], ["Si", 0.3333, 0.8333, 0.4828], ["Si", 0.1667, 1.0, 0.4828], ["Si", 0.3333, 0.3333, 0.4828], ["Si", 0.5, 0.6667, 0.4828], ["Si", 0.5, 0.1667, 0.4828], ["Si", 0.6667, 0.5, 0.4828], ["Si", 0.8333, 0.8333, 0.4828], ["Si", 0.6667, 1.0, 0.4828], ["Si", 0.8333, 0.3333, 0.4828], ["Si", 0.0, 0.6667, 0.4828], ["Si", 0.0, 0.1667, 0.4828], ["C", 0.1667, 0.6667, 0.4692], ["C", 0.3333, 0.0, 0.4692], ["C", 0.1667, 0.1667, 0.4692], ["C", 0.3333, 0.5, 0.4692], ["C", 0.5, 0.8333, 0.4692], ["C", 0.5, 0.3333, 0.4692], ["C", 0.6667, 0.6667, 0.4692], ["C", 0.8333, 0.0, 0.4692], ["C", 0.6667, 0.1667, 0.4692], ["C", 0.8333, 0.5, 0.4692], ["C", 0.0, 0.8333, 0.4692], ["C", 0.0, 0.3333, 0.4692], ["Si", 0.1667, 0.6667, 0.4285], ["Si", 0.3333, 0.0, 0.4285], ["Si", 0.1667, 0.1667, 0.4285], ["Si", 0.3333, 0.5, 0.4285], ["Si", 0.5, 0.8333, 0.4285], ["Si", 0.5, 0.3333, 0.4285], ["Si", 0.6667, 0.6667, 0.4285], ["Si", 0.8333, 0.0, 0.4285], ["Si", 0.6667, 0.1667, 0.4285], ["Si", 0.8333, 0.5, 0.4285], ["Si", 0.0, 0.8333, 0.4285], ["Si", 0.0, 0.3333, 0.4285], ["C", 1.0, 0.5, 0.415], ["C", 0.1667, 0.8333, 0.415], ["C", 0.0, 0.0, 0.415], ["C", 0.1667, 0.3333, 0.415], ["C", 0.3333, 0.6667, 0.415], ["C", 0.3333, 0.1667, 0.415], ["C", 0.5, 0.5, 0.415], ["C", 0.6667, 0.8333, 0.415], ["C", 0.5, 1.0, 0.415], ["C", 0.6667, 0.3333, 0.415], ["C", 0.8333, 0.6667, 0.415], ["C", 0.8333, 0.1667, 0.415], ["Si", 1.0, 0.5, 0.3741], ["Si", 0.1667, 0.8333, 0.3741], ["Si", 0.0, 0.0, 0.3741], ["Si", 0.1667, 0.3333, 0.3741], ["Si", 0.3333, 0.6667, 0.3741], ["Si", 0.3333, 0.1667, 0.3741], ["Si", 0.5, 0.5, 0.3741], ["Si", 0.6667, 0.8333, 0.3741], ["Si", 0.5, 1.0, 0.3741], ["Si", 0.6667, 0.3333, 0.3741], ["Si", 0.8333, 0.6667, 0.3741], ["Si", 0.8333, 0.1667, 0.3741], ["C", 0.1667, 0.6667, 0.3605], ["C", 0.3333, 0.0, 0.3605], ["C", 0.1667, 0.1667, 0.3605], ["C", 0.3333, 0.5, 0.3605], ["C", 0.5, 0.8333, 0.3605], ["C", 0.5, 0.3333, 0.3605], ["C", 0.6667, 0.6667, 0.3605], ["C", 0.8333, 0.0, 0.3605], ["C", 0.6667, 0.1667, 0.3605], ["C", 0.8333, 0.5, 0.3605], ["C", 0.0, 0.8333, 0.3605], ["C", 0.0, 0.3333, 0.3605], ["H", 0.1667, 0.6667, 0.3374], ["H", 0.3333, 0.0, 0.3374], ["H", 0.1667, 0.1667, 0.3374], ["H", 0.3333, 0.5, 0.3374], ["H", 0.5, 0.8333, 0.3374], ["H", 0.5, 0.3333, 0.3374], ["H", 0.6667, 0.6667, 0.3374], ["H", 0.8333, 0.0, 0.3374], ["H", 0.6667, 0.1667, 0.3374], ["H", 0.8333, 0.5, 0.3374], ["H", 0.0, 0.8333, 0.3374], ["H", 0.0, 0.3333, 0.3374], ["Si", 0.9976, 0.4989, 0.9993], ["Si", 0.1695, 0.8351, 0.9991], ["Si", 0.9993, 0.9999, 0.9978], ["Si", 0.1673, 0.3344, 0.0001], ["Si", 0.3317, 0.6679, 0.0009], ["Si", 0.3294, 0.1652, 0.9995], ["Si", 0.5003, 0.5019, 0.9996], ["Si", 0.6633, 0.8302, 0.0014], ["Si", 0.4988, 0.0008, 0.9991], ["Si", 0.6711, 0.3351, 0.9997], ["Si", 0.8357, 0.6681, 0.9998], ["Si", 0.8346, 0.17, 0.0007], ["C", 0.1645, 0.6651, 0.0129], ["C", 0.334, 0.0012, 0.0135], ["C", 0.1643, 0.1666, 0.0131], ["C", 0.3344, 0.5017, 0.0135], ["C", 0.4984, 0.8343, 0.0138], ["C", 0.5012, 0.3348, 0.0119], ["C", 0.668, 0.6661, 0.0135], ["C", 0.8318, 0.9999, 0.0124], ["C", 0.6665, 0.167, 0.0135], ["C", 0.8341, 0.5018, 0.0134], ["C", 0.0012, 0.8345, 0.0125], ["C", 0.0009, 0.3349, 0.0135], ["Si", 0.1659, 0.666, 0.054], ["Si", 0.3335, 0.0001, 0.054], ["Si", 0.1658, 0.1661, 0.0539], ["Si", 0.3336, 0.5002, 0.0543], ["Si", 0.4994, 0.8339, 0.0544], ["Si", 0.5004, 0.3337, 0.0537], ["Si", 0.667, 0.6662, 0.0544], ["Si", 0.8332, 0.0, 0.0539], ["Si", 0.6661, 0.1663, 0.0542], ["Si", 0.8335, 0.5004, 0.0542], ["Si", 0.0005, 0.8338, 0.0537], ["Si", 0.0002, 0.3337, 0.0543], ["C", 0.1667, 0.5, 0.0678], ["C", 0.3333, 0.8333, 0.0678], ["C", 0.1667, 1.0, 0.0678], ["C", 0.3333, 0.3333, 0.0678], ["C", 0.5, 0.6667, 0.0678], ["C", 0.5, 0.1667, 0.0678], ["C", 0.6667, 0.5, 0.0678], ["C", 0.8333, 0.8333, 0.0678], ["C", 0.6667, 1.0, 0.0678], ["C", 0.8333, 0.3333, 0.0678], ["C", 0.0, 0.6667, 0.0678], ["C", 0.0, 0.1667, 0.0678], ["Si", 0.1667, 0.5, 0.1087], ["Si", 0.3333, 0.8333, 0.1087], ["Si", 0.1667, 1.0, 0.1087], ["Si", 0.3333, 0.3333, 0.1087], ["Si", 0.5, 0.6667, 0.1087], ["Si", 0.5, 0.1667, 0.1087], ["Si", 0.6667, 0.5, 0.1087], ["Si", 0.8333, 0.8333, 0.1087], ["Si", 0.6667, 1.0, 0.1087], ["Si", 0.8333, 0.3333, 0.1087], ["Si", 0.0, 0.6667, 0.1087], ["Si", 0.0, 0.1667, 0.1087], ["C", 0.1667, 0.6667, 0.1223], ["C", 0.3333, 0.0, 0.1223], ["C", 0.1667, 0.1667, 0.1223], ["C", 0.3333, 0.5, 0.1223], ["C", 0.5, 0.8333, 0.1223], ["C", 0.5, 0.3333, 0.1223], ["C", 0.6667, 0.6667, 0.1223], ["C", 0.8333, 0.0, 0.1223], ["C", 0.6667, 0.1667, 0.1223], ["C", 0.8333, 0.5, 0.1223], ["C", 0.0, 0.8333, 0.1223], ["C", 0.0, 0.3333, 0.1223], ["Si", 0.1667, 0.6667, 0.1631], ["Si", 0.3333, 0.0, 0.1631], ["Si", 0.1667, 0.1667, 0.1631], ["Si", 0.3333, 0.5, 0.1631], ["Si", 0.5, 0.8333, 0.1631], ["Si", 0.5, 0.3333, 0.1631], ["Si", 0.6667, 0.6667, 0.1631], ["Si", 0.8333, 0.0, 0.1631], ["Si", 0.6667, 0.1667, 0.1631], ["Si", 0.8333, 0.5, 0.1631], ["Si", 0.0, 0.8333, 0.1631], ["Si", 0.0, 0.3333, 0.1631], ["C", 1.0, 0.5, 0.1765], ["C", 0.1667, 0.8333, 0.1765], ["C", 0.0, 0.0, 0.1765], ["C", 0.1667, 0.3333, 0.1765], ["C", 0.3333, 0.6667, 0.1765], ["C", 0.3333, 0.1667, 0.1765], ["C", 0.5, 0.5, 0.1765], ["C", 0.6667, 0.8333, 0.1765], ["C", 0.5, 1.0, 0.1765], ["C", 0.6667, 0.3333, 0.1765], ["C", 0.8333, 0.6667, 0.1765], ["C", 0.8333, 0.1667, 0.1765], ["Si", 1.0, 0.5, 0.2174], ["Si", 0.1667, 0.8333, 0.2174], ["Si", 0.0, 0.0, 0.2174], ["Si", 0.1667, 0.3333, 0.2174], ["Si", 0.3333, 0.6667, 0.2174], ["Si", 0.3333, 0.1667, 0.2174], ["Si", 0.5, 0.5, 0.2174], ["Si", 0.6667, 0.8333, 0.2174], ["Si", 0.5, 1.0, 0.2174], ["Si", 0.6667, 0.3333, 0.2174], ["Si", 0.8333, 0.6667, 0.2174], ["Si", 0.8333, 0.1667, 0.2174], ["C", 0.1667, 0.6667, 0.231], ["C", 0.3333, 0.0, 0.231], ["C", 0.1667, 0.1667, 0.231], ["C", 0.3333, 0.5, 0.231], ["C", 0.5, 0.8333, 0.231], ["C", 0.5, 0.3333, 0.231], ["C", 0.6667, 0.6667, 0.231], ["C", 0.8333, 0.0, 0.231], ["C", 0.6667, 0.1667, 0.231], ["C", 0.8333, 0.5, 0.231], ["C", 0.0, 0.8333, 0.231], ["C", 0.0, 0.3333, 0.231], ["H", 0.1667, 0.6667, 0.2541], ["H", 0.3333, 0.0, 0.2541], ["H", 0.1667, 0.1667, 0.2541], ["H", 0.3333, 0.5, 0.2541], ["H", 0.5, 0.8333, 0.2541], ["H", 0.5, 0.3333, 0.2541], ["H", 0.6667, 0.6667, 0.2541], ["H", 0.8333, 0.0, 0.2541], ["H", 0.6667, 0.1667, 0.2541], ["H", 0.8333, 0.5, 0.2541], ["H", 0.0, 0.8333, 0.2541], ["H", 0.0, 0.3333, 0.2541], ["O", 0.1186, 0.9849, 0.8101], ["O", 0.5085, 0.6641, 0.8603], ["O", 0.5482, 0.3214, 0.8943], ["Ge", 0.8079, 0.0991, 0.7454], ["Y", 0.795, 0.0036, 0.6622], ["Y", 0.3482, 0.8558, 0.6543], ["O", 0.3136, 0.3025, 0.6713], ["O", 0.7247, 0.2031, 0.7494], ["Ge", 0.8993, 0.5094, 0.8295], ["Ge", 0.2932, 0.994, 0.8017], ["Y", 0.8531, 0.4588, 0.6566], ["O", 0.9975, 0.2148, 0.7411], ["O", 0.7093, 0.2007, 0.9169], ["O", 0.8499, 0.4509, 0.7948], ["O", 0.51, 0.5108, 0.6274], ["O", 0.3056, 0.1062, 0.7717], ["O", 0.7527, 0.6447, 0.9031], ["O", 0.3324, 0.6693, 0.628], ["O", 0.7526, 0.4532, 0.8539], ["Y", 0.4212, 0.81, 0.8355], ["Ge", 0.7347, 0.8301, 0.7867], ["O", 0.8352, 0.9707, 0.9087], ["O", 0.0122, 0.4981, 0.6263], ["Ge", 0.1287, 0.6755, 0.7102], ["Ge", 0.1575, 0.4379, 0.8332], ["Ge", 0.1658, 0.1797, 0.6481], ["O", 0.6616, 0.3323, 0.6275], ["O", 0.3404, 0.6751, 0.9644], ["O", 0.5588, 0.9219, 0.6786], ["O", 0.8378, 0.1818, 0.9647], ["O", 0.0545, 0.7829, 0.9155], ["O", 0.1905, 0.2158, 0.9121], ["Y", 0.3543, 0.6791, 0.768], ["Y", 0.2801, 0.8051, 0.9273], ["Ge", 0.1619, 0.343, 0.9281], ["O", 0.8299, 0.152, 0.6282], ["O", 0.8478, 0.4818, 0.916], ["O", 0.1261, 0.4055, 0.692], ["Y", 0.3088, 0.5085, 0.6616], ["O", 0.1748, 0.3479, 0.9653], ["Ge", 0.7002, 0.3052, 0.721], ["O", 0.6419, 0.8116, 0.9658], ["O", 0.8269, 0.6642, 0.9636], ["O", 0.161, 0.831, 0.627], ["O", 0.2729, 0.5899, 0.8124], ["O", 0.3268, 0.5169, 0.9189], ["O", 0.2924, 0.8349, 0.7924], ["Y", 0.0319, 0.862, 0.6615], ["O", 0.037, 0.0765, 0.6753], ["O", 0.615, 0.9681, 0.8595], ["O", 0.9694, 0.8986, 0.868], ["Y", 0.6707, 0.6327, 0.7127], ["O", 0.7566, 0.4841, 0.7333], ["O", 0.4042, 0.0122, 0.9057], ["O", 0.8413, 0.0186, 0.7763], ["O", 0.0828, 0.5387, 0.7389], ["O", 0.1669, 0.3236, 0.6272], ["Y", 0.6898, 0.9974, 0.9354], ["O", 0.0061, 0.3465, 0.9183], ["Ge", 0.4811, 0.6564, 0.947], ["O", 0.1168, 0.7944, 0.7355], ["O", 0.1814, 0.8311, 0.9647], ["O", 0.5577, 0.788, 0.7936], ["Y", 0.0429, 0.9955, 0.9186], ["Y", 0.3312, 0.0144, 0.7279], ["Ge", 0.1208, 0.3949, 0.7283], ["O", 0.5134, 0.6943, 0.732], ["O", 0.6811, 0.8164, 0.6287], ["O", 0.2916, 0.7049, 0.6947], ["Y", 0.4891, 0.2612, 0.6618], ["Y", 0.7239, 0.8431, 0.8728], ["O", 0.3273, 0.1639, 0.9648], ["O", 0.9798, 0.7003, 0.8212], ["O", 0.6875, 0.3337, 0.964], ["O", 0.8263, 0.6623, 0.6286], ["Ge", 0.8933, 0.6568, 0.9305], ["O", 0.3098, 0.161, 0.6271], ["O", 0.2627, 0.9705, 0.6827], ["O", 0.0062, 0.6538, 0.6833], ["O", 0.4438, 0.898, 0.7384], ["O", 0.9915, 0.9962, 0.9631], ["O", 0.2357, 0.4276, 0.8654], ["O", 0.9817, 0.4901, 0.9636], ["O", 0.5158, 0.221, 0.7113], ["Ge", 0.3564, 0.5932, 0.8829], ["O", 0.0177, 0.0107, 0.6257], ["O", 0.5296, 0.6373, 0.677], ["O", 0.1048, 0.2812, 0.8137], ["O", 0.4033, 0.0372, 0.8327], ["Ge", 0.6632, 0.6476, 0.6502], ["O", 0.009, 0.4544, 0.8457], ["Y", 0.1345, 0.19, 0.7785], ["Ge", 0.7136, 0.4725, 0.89], ["Ge", 0.9802, 0.8586, 0.8332], ["O", 0.7367, 0.9664, 0.7189], ["O", 0.4995, 0.5164, 0.9632], ["Ge", 0.5327, 0.8469, 0.7128], ["O", 0.4967, 0.0208, 0.627], ["O", 0.2936, 0.7164, 0.8781], ["O", 0.7816, 0.7301, 0.7632], ["O", 0.8084, 0.8357, 0.8216], ["O", 0.8035, 0.7877, 0.6768], ["O", 0.6642, 0.4953, 0.6735], ["O", 0.5033, 0.0032, 0.9631], ["Ge", 0.8591, 0.3351, 0.9405], ["Y", 0.5537, 0.1252, 0.8721], ["O", 0.7898, 0.2961, 0.6908], ["Y", 0.9212, 0.6243, 0.7652], ["Y", 0.4931, 0.1936, 0.9373], ["O", 0.522, 0.7714, 0.9164], ["O", 0.2507, 0.4202, 0.7545]]}, "definitions": "The barrier for holes is the channel's valence edge less the insulator's, and that for electrons is the insulator's conduction edge less the channel's. By our own rule, the glass's valence edge passes over one filled level for every 20 anions, which in oxides usually puts it 0.2 to 0.7 eV under the highest, and with nitrogen can put it further. Its conduction edge passes over up to as many empty levels that are spread over fewer than ten atoms.", "run_times": ["r²SCAN and HSE06 on the channel's crystal (8 atoms): 8 s on 16 vCPUs (Intel Xeon).", "melt, quench and vibrations of the glass with PET-MAD, 6 runs (110 atoms): 1,279 to 2,156 s each on 4 vCPUs (AMD EPYC, Intel Xeon).", "r²SCAN relaxation of the glass in the DFT code, 6 runs (110 atoms): 194 to 451 s each on 16 vCPUs (AMD EPYC, Intel Xeon).", "levels of the glass in the DFT code, once with HSE06 and twice with dielectric-dependent PBE0, 6 runs (110 atoms): 304 to 824 s each on 16 vCPUs (AMD EPYC, Intel Xeon).", "melt and quench of the insulator on the channel with PET-MAD, 10 runs (279 atoms): 930 to 4,121 s each on 16 vCPUs (AMD EPYC).", "r²SCAN relaxation of the stack in the DFT code, 10 runs (375 atoms): 166 to 498 s each on 16 vCPUs (AMD EPYC, Intel Xeon)."]}